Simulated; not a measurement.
{"title": "Selective deposition: a molecule's loss from a full layer of nPrCOOH [butanoic acid] on bare Cu(111), by heat", "notation": "A star marks what is bound to the surface. Where an atom or a bond is called the face's, it may be the layer's.", "scope": "Only a few sorts of loss were searched, and “the by-product” is whatever leaves the layer. The molecule's going back as it came isn't among them. What a scission leaves on the metal wasn't followed further. No other isomer of what leaves was searched.", "series": [{"series": "Selective deposition: a molecule's loss from a layer of nPrCOOH [butanoic acid] on each surface, by heat", "what_changes": "the surface"}, {"series": "Selective deposition: a molecule's loss from a layer of each inhibitor on bare Cu(111), by heat", "what_changes": "the inhibitor"}], "method": {"slab": "The slab was cut from the bulk crystal, with 4 atomic layers. The lowest 2 are held at the bulk's places. Its pattern was then repeated in a wider cell. It carries a layer of C₄H₇O₂ from nPrCOOH, held by O–Cu bonds (nPrCOOH → C₄H₇O₂* + ½ H₂), with 9 in the cell, or 6.1 per nm². Learned potentials proposed that packing, and it's full by our own criterion. For each sort of loss up to three molecules were tried, from the half that the potential finds better held (or the nearest pairs, for a disulfide), and the easiest is given. A weaker one may go sooner, and the last ones later. For this record DFT relaxed all but the 54 held atoms of the slab's 225 (Cu₁₀₈C₃₆H₆₃O₁₈), in a periodic cell of 13.08 by 13.08 Å at 120° (1.48 nm²) that is 30 Å high.", "dft": "Plane-wave PAW DFT, with a cutoff of 540 eV (around which the plane waves fade out), a 2×2 mesh of k-points shifted from Γ by 0.5 and 0.5 of a step, Gaussian smearing of 0.2 eV and a dipole correction. Each gas is one molecule in a box, at the same cutoff. Structures were converged on r²SCAN+rVV10's own forces, to 0.03 eV/Å unless a doubt says otherwise, by our optimiser, in which a learned potential only chooses the next point. Each energy is then a single point with a search for lower electronic states, magnetic ones included. The values in optB88-vdW, rev-vdW-DF2 and RPBE are such single points on r²SCAN+rVV10's structures, and not those methods' own minima or saddles. RPBE has no dispersion term, so can put a state that dispersion binds, as it does a large adsorbed molecule, far too high.", "search_for_reactions": "The sorts of reaction were chosen by rule, from the molecule's groups and the face's sites. Each was searched with the potential PET-MAD (PET-MAD-S 1.6, learned from r²SCAN without spin), with D3(BJ) added, from many conformers at a few sites of each kind, by climbing from half-made bonds and by driving them. DFT followed the likeliest paths of the likeliest sorts, going by their tops and by how firmly their products are held. A product is its own path's, and a lower one may lie at another site. A saddle has a negative curvature in DFT, and was followed down on both sides. No barrier was searched for between the layer and a path's own start. A lower path, or another reaction altogether, may exist.", "warnings": "The optimiser's points go through the program's interface for dynamics, which can warn of a trajectory's energy whenever the search jumps to an unrelated structure. A real change of electronic state at a given structure shows against its single point, and is then listed as a doubt.", "states": "All of these are r²SCAN+rVV10's, unless a key names another method. An atom's number is its place in the cell, and a bonded neighbour is any atom within about 1.3 times the sum of the covalent radii, which at a saddle can be a mere contact. Energies count from the surface before the step, with any arriving gas far away. An imaginary wavenumber is from DFT's curvature along a direction that the optimiser's model gave, so its size is a lower limit. Where a molecule has no bound empty level, its LUMO is a state of its box. The dipole is the whole cell's, and is positive where its positive end is on top. Positions are those of the molecule and the atoms that hold it, with the vacuum along +z."}, "known_errors": ["This method's transition states missed our check against measurements: r²SCAN+rVV10 put 18 of 19, mostly of small molecules on silicon and metals, lower against the gas than experiments do, and was off by 0.38 eV on average (76% of their mean size, or 3.7 decades in a rate at 250 °C), and rev-vdW-DF2 by 0.30 eV (59%). A second check judged r²SCAN+rVV10's mean errors by pass marks that we fixed beforehand. Its measurements are mostly of small molecules, and its desorptions mostly of weakly bound ones, near 200 K. The 55 free-energy barriers to desorption from metals were 22% off, mostly too high, which passes, but is no better than guessing one value for all (rev-vdW-DF2 was 30% off, mostly too low, and misses). Without Au and Ag r²SCAN+rVV10's error is 32%, which would miss. The 31 on bare oxides and graphite were 18% off, which passes (rev-vdW-DF2 was 29% off, and misses). The 20 prefactors of desorption were 1.5 decades off, mostly too high, which only just passes, but is no better than guessing one value for all. The 16 free-energy barriers to a first reaction on metals were 26% off, mostly too low, which misses (rev-vdW-DF2 was 26% off, mostly too low, and misses). The 14 free-energy barriers to a layer's decomposition on metals were 51% off, mostly too high, which misses, and is no better than guessing one value for all (rev-vdW-DF2 was 50% off, and misses). The worst was four times too high, in a perfect layer that left its fragments no free site, and 3 more layers gave no value. The 10 chances that a precursor reacts at a collision were 4.2 decades off, too high in 8, which misses, and is no better than guessing one value for all (rev-vdW-DF2 was 4.0 decades off, too high in 8, and misses). About half of those references are our estimates from the dose that saturates a face, whereas the calculation is for its best site. The 12 chances that H₂ or CH₄ reacts at a collision with a metal were 1.6 decades off, too high in 12, which passes (rev-vdW-DF2 was 1.0 decades off, too high in 10, and passes). The 43 full layers' densities were 27% off, which misses. On metals the outcome was right for 42 of 43 molecules that react on heating, and 18 of 27 that leave whole, which misses. Another 5 of its slowest cases hadn't ended. No rate was checked for a precursor of Mo, Ru or Hf, on a native oxide, or for any precursor on a layer.", "Outside the rates, energies are electronic ones, extrapolated to no smearing, with no zero-point, thermal or entropy terms and no spin–orbit coupling. They hold for this slab and coverage, and the slab's size wasn't varied for this case.", "The layer is one small, perfect patch, and its neighbours' rearranging adds noise to every energy. A molecule beside a gap, a step or an earlier loss may go much sooner. One that has made further bonds to the face or to its neighbours, which this layer leaves out, may go much later.", "These are calculated steps on ideal slabs, and no forecast of whether or where a film grows, even where the methods agree. A rule that we built on such steps called 22 of 50 published cases of selective deposition rightly (44%), where always saying “no selectivity” gets 25."], "doubts": ["An acid's layer on a metal may also decompose by C–H scission, which wasn't searched, and so may go far sooner than this.", "Some of these results are doubtful; see the notes after them."], "reactions": [{"sort": "C–C scission", "equation": "C₄H₇O₂* → C₃H₇* + CO₂", "reacting_bonds": {"where_the_path's_search_began": "with the C brought to a Cu atom bonded to nine Cu and one O, for the first molecule that was tried", "bonds_to_break": ["C138–C137"], "pairs_that_the_search_drew_together": ["C137–Cu98"], "bonds_free_to_break_or_stay": ["O139–Cu98", "O140–Cu97"]}, "outcome": "One saddle was found on the path.", "values": [{"quantity": "energy of the highest saddle, from the surface before it", "eV": {"r²SCAN+rVV10": 2.8, "optB88-vdW": 2.82, "rev-vdW-DF2": 2.75, "RPBE": 3.33}, "agreement": "The slab's 3 methods with dispersion agree on the sign, and span 0.07 eV, or 2% of r²SCAN+rVV10's value. RPBE, without dispersion, has the same sign as r²SCAN+rVV10."}, {"quantity": "energy of the path's last minimum, from the surface before it. It lies near or above the products apart, and no barrier between the two is known", "eV": {"r²SCAN+rVV10": 2.32, "optB88-vdW": 2.42, "rev-vdW-DF2": 2.34, "RPBE": 3.03}, "agreement": "The slab's 3 methods with dispersion agree on the sign, and span 0.10 eV, or 4% of r²SCAN+rVV10's value. RPBE, without dispersion, has the same sign as r²SCAN+rVV10."}, {"quantity": "reaction energy with the by-product in the gas, from the surface before it", "eV": {"r²SCAN+rVV10": 2.18, "optB88-vdW": 2.08, "rev-vdW-DF2": 1.92, "RPBE": 1.27}, "agreement": "The slab's 3 methods with dispersion agree on the sign, and span 0.26 eV, or 12% of r²SCAN+rVV10's value. RPBE, without dispersion, has the same sign as r²SCAN+rVV10."}], "states": [{"state": "the path's start", "is": "a minimum", "energy_eV": 0.25, "lengths_Å": {"C138–C137": 1.51, "C137–Cu98": 3.99, "O139–Cu98": 2.96, "O140–Cu97": 1.94}, "other_bonds_since_the_reactants": "Cu93–O139 formed, and Cu82–O152 and Cu86–O126 parted"}, {"state": "the saddle", "is": "a saddle", "energy_eV": 2.8, "lengths_Å": {"C138–C137": 2.22, "C137–Cu98": 2.11, "O139–Cu98": 2.72, "O140–Cu97": 2.6}, "imaginary_wavenumber_per_cm": 260, "bonded_neighbours_Å": {"Cu97": "C138 2.28, 9 Cu at 2.40 to 2.56", "Cu98": "C138 2.08, C137 2.11, 9 Cu at 2.50 to 2.74", "C137": "H147 1.09, H146 1.10, C136 1.52, Cu98 2.11", "C138": "O140 1.22, O139 1.26, Cu98 2.08, Cu97 2.28", "O139": "C138 1.26, Cu93 2.06", "O140": "C138 1.22"}, "bader_charges_e": {"Cu97": 0.1, "Cu98": 0.22, "C137": -0.2, "C138": 1.66, "O139": -1.19, "O140": -1.19}, "work_function_eV": 3.81, "dipole_e_Å": 0.92, "other_bonds_since_the_reactants": "Cu93–O139 and Cu106–O204 formed, and Cu83–O126 and Cu94–O152 parted"}, {"state": "the path's end", "is": "a minimum", "energy_eV": 2.32, "lengths_Å": {"C138–C137": 3.25, "C137–Cu98": 2.12, "O139–Cu98": 3.02, "O140–Cu97": 2.75}, "bonded_neighbours_Å": {"Cu97": "C138 1.97, 9 Cu at 2.43 to 2.54", "Cu98": "C137 2.12, 9 Cu at 2.38 to 2.52", "C137": "H146 1.09, H147 1.10, C136 1.53, Cu98 2.12, Cu83 2.22", "C138": "O140 1.21, O139 1.27, Cu97 1.97", "O139": "C138 1.27, Cu93 2.05", "O140": "C138 1.21"}, "bader_charges_e": {"Cu97": 0.07, "Cu98": 0.17, "C137": -0.35, "C138": 1.64, "O139": -1.18, "O140": -1.19}, "work_function_eV": 3.94, "dipole_e_Å": 0.82, "other_bonds_since_the_reactants": "Cu83–C137, Cu93–O139, Cu97–C138 and Cu106–O204 formed, and Cu83–O126 and Cu94–O152 parted"}, {"state": "the surface after the step", "is": "a minimum", "lengths_Å": {"C137–Cu98": 2.06}, "bonded_neighbours_Å": {"Cu97": "9 Cu at 2.44 to 2.50", "Cu98": "C137 2.06, 9 Cu at 2.39 to 2.55", "C137": "H146 1.09, H147 1.11, C136 1.52, Cu98 2.06, Cu83 2.30"}, "bader_charges_e": {"Cu97": -0.03, "Cu98": 0.14, "C137": -0.33}, "work_function_eV": 3.62, "dipole_e_Å": 1.07, "other_bonds_since_the_reactants": "Cu83–C137 and Cu106–O204 formed, and Cu83–O126 and Cu94–O152 parted"}, {"state": "the leaving gas", "is": "a molecule of CO₂", "bonded_neighbours_Å": {"C138": "O139 1.16, O140 1.16", "O139": "C138 1.16", "O140": "C138 1.16"}, "bader_charges_e": {"C138": 2.34, "O139": -1.17, "O140": -1.17}, "homo_lumo_gap_eV": {"r²SCAN+rVV10": 9.0}}], "positions_Å": {"the saddle": "Cu93 7.24 2.49 12.12; Cu97 7.30 -0.07 12.00; Cu98 9.43 1.25 12.43; C136 9.60 2.42 15.50; C137 10.15 1.55 14.39; C138 8.11 0.78 13.96; O139 7.29 1.74 14.04; O140 8.11 -0.33 14.46; H146 11.02 2.10 13.98; H147 10.50 0.57 14.71", "the surface after the step": "Cu83 11.48 2.44 12.26; Cu97 7.30 -0.02 12.03; Cu98 9.41 1.26 12.12; C136 9.78 2.49 15.00; C137 10.27 1.48 13.97; H146 11.21 1.03 14.30; H147 9.57 0.63 13.99"}}, {"sort": "C–O scission", "equation": "C₄H₇O₂* → C₄H₇O* + O*", "reacting_bonds": {"where_the_path's_search_began": "with the C brought to a Cu atom bonded to nine Cu and one O, for the first molecule that was tried", "bonds_to_break": ["C138–O139"], "pairs_that_the_search_drew_together": ["C138–Cu98"]}, "outcome": "Two saddles were found on the path.", "values": [{"quantity": "energy of the highest saddle, from the surface before it", "eV": {"r²SCAN+rVV10": 2.21, "optB88-vdW": 2.2, "rev-vdW-DF2": 2.19, "RPBE": 2.43}, "agreement": "The slab's 3 methods with dispersion agree on the sign, and span 0.02 eV, or 1% of r²SCAN+rVV10's value. RPBE, without dispersion, has the same sign as r²SCAN+rVV10."}, {"quantity": "reaction energy with all the products on the surface, from the surface before it", "eV": {"r²SCAN+rVV10": 1.77, "optB88-vdW": 1.86, "rev-vdW-DF2": 1.84, "RPBE": 2.21}, "agreement": "The slab's 3 methods with dispersion agree on the sign, and span 0.09 eV, or 5% of r²SCAN+rVV10's value. RPBE, without dispersion, has the same sign as r²SCAN+rVV10."}], "states": [{"state": "saddle 1", "is": "a saddle", "energy_eV": 2.21, "lengths_Å": {"C138–O139": 2.07, "C138–Cu98": 1.99}, "imaginary_wavenumber_per_cm": 178, "bonded_neighbours_Å": {"Cu98": "C138 1.99, O139 2.03, 9 Cu at 2.46 to 2.76", "C138": "O140 1.23, C137 1.50, Cu98 1.99", "O139": "Cu94 1.88, Cu93 1.89, Cu98 2.03"}, "bader_charges_e": {"Cu98": 0.3, "C138": 0.88, "O139": -1.0}, "work_function_eV": 3.63, "dipole_e_Å": 1.07, "other_bonds_since_the_reactants": "Cu93–O139, Cu94–O139 and Cu107–O191 formed, and Cu86–O126 and Cu94–O152 parted"}, {"state": "the path's end", "is": "a minimum", "energy_eV": 1.77, "lengths_Å": {"C138–O139": 2.89, "C138–Cu98": 1.98}, "bonded_neighbours_Å": {"Cu98": "C138 1.98, 9 Cu at 2.47 to 2.58", "C138": "O140 1.24, C137 1.50, Cu98 1.98", "O139": "Cu94 1.86, Cu89 1.88, Cu93 1.89"}, "bader_charges_e": {"Cu98": 0.14, "C138": 0.73, "O139": -1.03}, "work_function_eV": 3.73, "dipole_e_Å": 0.99, "other_bonds_since_the_reactants": "Cu89–O139, Cu93–O139, Cu94–O139 and Cu107–O191 formed, and Cu86–O126, Cu89–O191, Cu94–O152 and Cu98–O139 parted"}]}], "rates": {"about": "Rates are by transition-state theory, from each named method's energies on r²SCAN+rVV10's structures, with a value for each temperature. The spread is the range of the methods' logarithms. rev-vdW-DF2 and optB88-vdW are close kin, so their agreement shows little. Gases are ideal, with their translation, rigid rotation, symmetry number and spin. Calculated vibrations are r²SCAN+rVV10's harmonic ones, of the whole molecule and of the surface's light atoms that it engages. A small imaginary one counts as real, and any under 50 cm⁻¹ is raised to that. Estimated vibrations come from a rule of ours, which turns a gas's rigid motions into soft vibrations and is fitted to calculated ones, so their prefactors are only typical ones. On 919 calculated states, most of them outside that fit, it misses the free energy's thermal part by 12% on average (about 13-fold in a rate at 280 °C), and by far more with bulky ligands, so it's shifted to match a like calculated state where there is one. Every site is taken to cover 0.2 nm², to match the calculated one, to ignore its neighbours and to trap each molecule that strikes it while it's empty. Desorption follows from that by detailed balance. “At once” marks a constant over kT/h, about 10¹³ s⁻¹, where this theory fails and no spread is given. A reaction's rate is how fast an unreacted site is converted for good, if that were its only reaction. A product can fall back until its by-product leaves, or until a further step uses it up, which is assumed to take a second. Only the time that a site spends unreacted is counted, so a rate can exceed that step's. A layer's group that leaves as a molecule counts as lost only once it's in the gas. Tunnelling, other conformers and a weakly bound molecule's free gliding are left out, so the spread isn't the whole error. These are single steps on an ideal face, and not rates of growth.", "celsius": [150, 250, 350, 450], "reactions": [{"equation": "C₄H₇O₂* → C₃H₇* + CO₂", "vibrations": "estimated", "over_its_transition_state": {"log10_prefactor_per_second_at_250_C": 13.2, "arrhenius_activation_energy_eV_at_250_C": {"r²SCAN+rVV10": 2.75, "rev-vdW-DF2": 2.71, "optB88-vdW": 2.77}, "log10_rate_constant_per_second": {"r²SCAN+rVV10": [-19.6, -13.3, -9.1, -6.0], "rev-vdW-DF2": [-19.0, -12.9, -8.7, -5.7], "optB88-vdW": [-19.8, -13.5, -9.2, -6.1], "spread": [0.8, 0.6, 0.5, 0.4]}}, "log10_reverse_rate_constant_per_second": {"r²SCAN+rVV10": [7.3, 8.5, 9.3, 9.9], "rev-vdW-DF2": [8.0, 9.0, 9.8, 10.3], "optB88-vdW": [8.3, 9.2, 9.9, 10.4], "spread": [1.0, 0.7, 0.6, 0.5]}, "log10_rate_per_site_per_second_if_it_were_the_only_reaction": {"r²SCAN+rVV10": [-19.6, -13.3, -9.1, -6.0], "rev-vdW-DF2": [-19.0, -12.9, -8.7, -5.7], "optB88-vdW": [-19.8, -13.5, -9.2, -6.1], "spread": [0.8, 0.6, 0.5, 0.4]}}, {"equation": "C₄H₇O₂* → C₄H₇O* + O*", "note": "By r²SCAN+rVV10 at 150 °C its product mostly falls back, so its rate rests on the assumed further step, and would be higher if that is quicker, as when its parts move apart on the metal or one of them desorbs.", "vibrations": "calculated and estimated", "over_its_transition_state": {"log10_prefactor_per_second_at_250_C": 13.2, "log10_rate_constant_per_second": {"r²SCAN+rVV10": [-12.6, -7.7, -4.3, -1.9], "rev-vdW-DF2": [-12.4, -7.5, -4.2, -1.8], "optB88-vdW": [-12.5, -7.6, -4.2, -1.8], "spread": [0.2, 0.2, 0.1, 0.1]}}, "log10_rate_per_site_per_second_if_it_were_the_only_reaction": {"r²SCAN+rVV10": [-20.3, -16.4, -13.8, -12.0], "rev-vdW-DF2": [-21.1, -17.1, -14.4, -12.5], "optB88-vdW": [-21.3, -17.3, -14.6, -12.6], "spread": [1.0, 0.9, 0.8, 0.6]}}]}, "notes_on_the_results": {"doubts": ["In C₄H₇O₂* → C₄H₇O* + O* nothing was followed to the gas. Its products lie where the path ended, which may be far above their lowest places. So the molecule may decompose nearly as fast as it crosses that top."]}, "run_times": ["r²SCAN+rVV10 relaxation, with the learned potential PET-MAD choosing the steps, 2 runs (222 to 225 atoms): 209 to 243 s each on 16 vCPUs (AMD EPYC).", "r²SCAN+rVV10 single point, with a search for lower electronic states, 10 runs (222 to 225 atoms): 1,486 to 5,617 s each on 16 vCPUs (AMD EPYC, Intel Xeon).", "search for the step's paths with the learned potential PET-MAD and D3(BJ), 2 runs (225 atoms): 5,885 to 6,910 s each on 32 vCPUs (Intel Xeon).", "r²SCAN+rVV10 search for saddles and their ends in the DFT code, with the learned potential PET-MAD choosing the steps, 2 runs (225 atoms): 4,238 to 12,364 s each on 16 vCPUs (AMD EPYC, Intel Xeon).", "rev-vdW-DF2 single point, with a search for lower electronic states (225 atoms): 709 s on 16 vCPUs (AMD EPYC).", "optB88-vdW single point, with a search for lower electronic states (225 atoms): 891 s on 16 vCPUs (AMD EPYC).", "RPBE single point, with a search for lower electronic states (225 atoms): 1,800 s on 16 vCPUs (Intel Xeon).", "rev-vdW-DF2 single points on 3 structures in the DFT code, with a search for lower electronic states, 2 runs (225 atoms): 3,343 to 10,940 s each on 16 vCPUs (AMD EPYC, Intel Xeon).", "optB88-vdW single points on 3 structures in the DFT code, with a search for lower electronic states, 2 runs (225 atoms): 9,633 to 11,072 s each on 16 vCPUs (Intel Xeon).", "RPBE single points on 3 structures in the DFT code, with a search for lower electronic states, 2 runs (225 atoms): 3,108 to 4,508 s each on 16 vCPUs (Intel Xeon).", "r²SCAN+rVV10 relaxation of a molecule in the DFT code, with the learned potential PET-MAD choosing the steps (3 atoms): 40 s on 8 vCPUs (Intel Xeon).", "r²SCAN+rVV10 single point of a molecule in the DFT code, with a search for lower electronic states (3 atoms): 40 s on 8 vCPUs (Intel Xeon).", "rev-vdW-DF2 single point of a molecule in the DFT code, with a search for lower electronic states (3 atoms): 12 s on 8 vCPUs (AMD EPYC).", "optB88-vdW single point of a molecule in the DFT code, with a search for lower electronic states (3 atoms): 11 s on 8 vCPUs (AMD EPYC).", "RPBE single point of a molecule in the DFT code, with a search for lower electronic states (3 atoms): 6 s on 8 vCPUs (AMD EPYC).", "r²SCAN+rVV10 force constants by finite differences in the DFT code, 2 runs (225 atoms): 2,612 to 2,638 s each on 16 vCPUs (AMD EPYC)."]}